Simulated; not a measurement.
{"formula": "IBr3Cl", "space_group": "P1", "property": "relaxed structure and formation energy", "method": {"name": "r²SCAN+rVV10", "program": "dft", "known_error": "On crystals of molecules or chains in our tests, it missed measured formation enthalpies by 0.07 eV per atom and volumes by 3% on average. Its competing phases and elements may have used any of our builds. Put on one zero, their energies agreed within 0.13 meV per atom in nine of ten, but about one magnetic run in fifty ended in another state."}, "notes": ["DFT took every step of the relaxation. No distortion of lower symmetry was looked for, except any that an order of spins or orbitals brings, so the crystal may be unstable against one.", "The values with spin–orbit coupling rest on a further run, with no atom moved. All the others leave it out.", "The hull is built from a list of measured and predicted phases of these elements, in the same method. Most of those were relaxed by a learned potential and then loosely by DFT, which in a few left the potential's cell as it was.", "The cohesive energy is relative to free atoms, and not to free molecules.", "A label such as I1 counts that element's sites, in the structure's order.", "The formation energy is relative to solid I₂, solid Br₂ and Cl₂ molecules.", "With spin–orbit coupling a gap in r²SCAN+rVV10 is usually too narrow, so it needn't be nearer the real one than the gap without."], "caution": "Some of these results are doubtful; see the notes after them.", "values": {"formation_energy_eV_per_atom": -0.055, "energy_above_hull_meV_per_atom": 63, "cohesive_energy_eV_per_atom": 1.5, "band_gap_eV": 1.33, "gap_is_direct": false, "least_direct_gap_eV": 1.42, "density_g_per_cm3": 3.9, "volume_Å3_per_atom": 34.26, "magnetic_order": "none", "formation_energy_with_spin_orbit_eV_per_atom": -0.059, "band_gap_with_spin_orbit_eV": 1.15, "least_direct_gap_with_spin_orbit_eV": 1.25, "dimensions_of_bonding": 0, "is_polar": true, "nearest_neighbours_Å": {"Br–Br": 2.39, "I–Cl": 2.51, "I–Br": 2.65}, "neighbours": {"I1": "1 Cl at 2.51 Å and 3 Br (1 at 2.65, 1 at 2.67 and 1 at 2.84 Å) [IClBr₃ square, angles 82 to 94°]", "I2": "1 Cl at 2.51 Å and 1 Br at 2.75 Å (Cl–I–Br 174°)", "Br1 and Br2": "1 I at 2.65 to 2.67 Å", "Br3 and Br6": "1 Br at 2.39 to 2.43 Å and 1 I at 2.75 to 2.84 Å (Br–Br–I 106 to 110°)", "Br4 and Br5": "1 Br at 2.39 to 2.43 Å and 1 Cl at 2.56 to 2.69 Å (Br–Br–Cl 175 to 176°)", "Cl1 and Cl2": "1 I at 2.51 Å and 1 Br at 2.56 to 2.69 Å (I–Cl–Br 95 to 104°)"}, "lowest_mixture_of_other_formulas": [{"formula": "IBr3", "space_group": "P-1", "share_of_atoms": 0.533, "formation_energy_eV_per_atom": -0.043, "structure_is_by_analogy": true}, {"formula": "ICl3", "space_group": "P-1", "share_of_atoms": 0.267, "formation_energy_eV_per_atom": -0.355, "structure_is_from": "the Materials Project"}, {"formula": "Br2", "share_of_atoms": 0.2}], "energy_above_that_mixture_meV_per_atom": 63}, "structure": {"cell": {"a": 4.102, "b": 7.743, "c": 11.263, "alpha": 106.66, "beta": 90.45, "gamma": 90.87}, "sites": [["I", "1a", 0, 0, 0], ["I", "1a", 0.4258, 0.4813, 0.4963], ["Br", "1a", -0.1987, 0.2382, 0.2054], ["Br", "1a", 0.2286, 0.7815, 0.7902], ["Br", "1a", 0.2551, 0.3168, 0.9525], ["Br", "1a", 0.4577, 0.2437, 0.7421], ["Br", "1a", 0.9908, 0.7758, 0.2893], ["Br", "1a", 1.1631, 0.807, 0.4977], ["Cl", "1a", 0.6604, 0.1962, 0.5209], ["Cl", "1a", 0.7543, 0.7385, 0.0592]], "relaxed_in": "r²SCAN+rVV10", "before_relaxation": {"source": "a calculated one from the Alexandria database", "space_group": "P1", "cell": {"a": 5.472, "b": 7.813, "c": 11.667, "alpha": 103.96, "beta": 97.53, "gamma": 90.68}, "sites": [["I", "1a", 0, 0, 0], ["I", "1a", 0.1878, 0.4967, 0.5126], ["Br", "1a", 0.0018, 0.2447, 0.2044], ["Br", "1a", 0.0559, 0.7864, 0.7877], ["Br", "1a", 0.3018, 0.2786, 0.9669], ["Br", "1a", 0.3692, 0.2442, 0.7594], ["Br", "1a", 0.8335, 0.7869, 0.2866], ["Br", "1a", 0.9149, 0.7887, 0.4971], ["Cl", "1a", 0.4372, 0.2378, 0.5446], ["Cl", "1a", 0.7187, 0.7799, 0.0575]]}}, "notes_on_the_results": {"notes": ["The crystal's relaxation moved far from the starting structure.", "The strongest bonds, judged by their lengths, form separate I₂Br₆Cl₂ groups, and the shortest contact between those is Br–Cl at 2.69 Å.", "Started from a learned potential's guess instead, DFT relaxes the crystal into another form, which isn't clearly lower.", "No moments survive from a start with parallel spins.", "The band gap is indirect, from the zone-boundary point k = (0, 0.5, 0) to the zone-boundary point k = (0, 0.5, −0.5). At their nearest, the two edges' k-points lie 0.29 Å⁻¹ apart. The least direct gap lies at a point near k = (0.22, 0.28, −0.53). Here k is in the reciprocal axes of the conventional cell.", "In our tests on crystals of molecules, so narrow a gap in r²SCAN+rVV10 was typically 25 to 40% narrower than HSE06's, which may itself be too narrow."]}, "run_times": {"relaxation_and_ground_state": ["The learned potential PET-MAD, first guess at the structure, which DFT may not use (10 atoms): 19 s on 4 vCPUs (AMD EPYC).", "r²SCAN+rVV10 single point, 2 runs (10 atoms, spin-polarised): 14 s (30 k-points) and 14 s (24 k-points) on 16 vCPUs (Intel Xeon).", "r²SCAN+rVV10 single point (10 atoms, 24 k-points): 11 s on 4 vCPUs (AMD EPYC).", "r²SCAN+rVV10 relaxation, 7 runs (10 atoms): from 6 s (30 k-points, 2 steps) to 45 s (30 k-points, 18 steps) on 16 vCPUs, summing to 2.1 min.", "r²SCAN+rVV10 single point with band energies, 2 runs (10 atoms, 30 k-points): 12 s (bands at 59 k-points) and 13 s (bands at 125 k-points) on 16 vCPUs (Intel Xeon).", "r²SCAN+rVV10 single point with band energies (10 atoms, 30 k-points, bands at 15 k-points): 23 s on 4 vCPUs (Intel Xeon).", "r²SCAN+rVV10+SOC single point with band energies, 2 runs (10 atoms, 24 k-points): 12 s (bands at 13 k-points) and 16 s (with a search for the band edges over many further k-points) on 16 vCPUs (Intel Xeon).", "Together these used 58 vCPU-minutes."]}}